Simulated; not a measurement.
{"formula": "NaGdCl4", "space_group": "P-1", "property": "orbital make-up of the electronic states", "method": {"name": "r²SCAN+rVV10, with Löwdin's projections of the states", "program": "our DFT code", "known_error": "In our tests on 61 crystals, our DFT code and VASP agreed within 0.05 eV on a centre and 1 point on a share nine times in ten, but another choice of orbitals often changes a share by 10 to 60% of itself, and typically moves a centre by 0.1 eV, or by 0.3 for an early metal's d and 0.7 for a metal's p."}, "notes": ["Our DFT code projects the states on free atoms' orbitals, made orthogonal by Löwdin's method, and our own script averages over energy, so counts and shares are approximate.", "A shell's centre is the mean energy of the middle 80% of its filled states, over all its element's atoms, and its marks are the means around their 10% and 90% points. Its count includes its share of the bonds, so a formally empty shell has one too.", "r²SCAN puts Gd's filled 4f states about 3 eV too high, and its empty ones too low.", "Energies are from the valence-band top, and states are counted down to −12 eV, or −17 for Gd 5d and Cl 3p. A shell may have gaps between its marks, so its centre is a mean and needn't be a level. Weight in a distant band can pull a mark far out, and the centre too.", "The shares of the highest filled and the lowest empty state are means over any states that are degenerate with them. Those within 0.3 eV can differ, since a flatter band nearby can outweigh that state.", "The rest of the states lies in shells that aren't named, such as most elements' outer s, or in no orbital, as between the atoms. Most metals' empty p shells aren't projected on, so their neighbours' counts and shares take in part of that weight.", "The d shell of Gd is wide enough to take in part of the neighbours' states, so its weight in the filled states can be too high.", "These states are calculated without spin–orbit coupling, which would split Gd 4f.", "The remaining notes are on the crystal's structure and ground state.", "The gap of a halide in r²SCAN+rVV10 is typically 25 to 35% too narrow, by our tests.", "r²SCAN+rVV10 can choose the wrong magnetic order, or give one to a crystal that really has none."], "caution": "The crystal's structure or ground state is in some doubt; see the notes after the results.", "structure": {"cell": {"a": 6.517, "b": 6.684, "c": 6.936, "alpha": 89.78, "beta": 88.49, "gamma": 80.25}, "sites": [["Na", "2i", 0.2234, 0.1899, 0.0434], ["Gd", "2i", 0.2114, 0.7014, 0.443], ["Cl", "2i", 0.0589, 0.497, 0.7504], ["Cl", "2i", 0.0861, -0.0042, 0.7177], ["Cl", "2i", 0.3987, 0.7833, 0.1233], ["Cl", "2i", 0.4221, 0.3032, 0.3836]], "relaxed_in": "r²SCAN+rVV10", "starting_structure": "a calculated one from the Materials Project"}, "values": {"filled_shells": {"Gd 5d": {"electrons_per_atom": 1.6, "centre_eV": null, "lower_mark_eV": null, "upper_mark_eV": -0.8}, "Gd 4f": {"electrons_per_atom": 7.1, "centre_eV": -3.22, "lower_mark_eV": -3.3, "upper_mark_eV": -3.0}, "Cl 3p": {"electrons_per_atom": 5.5, "centre_eV": -1.31, "lower_mark_eV": -2.6, "upper_mark_eV": -0.2}}, "shares_within_0.3_eV_of_the_valence_band_top_percent": {"Cl 3p": 97, "Gd 5d": 1, "Gd 4f": 1, "the rest": 1}, "shares_within_0.3_eV_of_the_conduction_band_bottom_percent": {"Gd 4f": 98, "Cl 3p": 1, "Gd 5d": 1, "the rest": 1}, "shares_of_the_highest_filled_state_percent": {"Cl 3p": 98, "Gd 4f": 1, "the rest": 1}, "shares_of_the_lowest_empty_state_percent": {"Gd 4f": 99, "the rest": 1}}, "ground_state": {"method": "r²SCAN+rVV10", "program": "our DFT code", "energy_above_hull_meV_per_atom": 8, "magnetic_order": "antiferromagnetic", "kind_of_order_is_decided_in_this_method": false}, "notes_on_the_results": {"notes": ["Part of Gd 5d lies far down, among the s bands, which pull its lower mark down to −13.5 eV, and can pull its centre too, which comes out at −3.56 eV, so neither is given as a value.", "The remaining notes are on the crystal's structure and ground state.", "The magnetic order is undecided, since the lowest states are too close to rank with confidence."]}, "run_times": {"this_property": ["Our DFT code, r²SCAN+rVV10 single point with density of states (24 atoms, 36 k-points, 324-point k-mesh for the density of states, spin-polarised): 2.0 min on 16 vCPUs (AMD EPYC)."]}}